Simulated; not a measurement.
{"formula": "C14H12N2O8", "space_group": "P-1", "property": "refractive index and optical absorption", "method": {"name": "r²SCAN+rVV10 by independent particles, moved to HSE06's gap, without excitons, local fields, phonons or spin–orbit coupling", "program": "dft", "known_error": "In our tests on three crystals of molecules or rare-gas atoms the refractive index was 6 to 9% too high, partly because their relaxed cells are denser than the measured ones."}, "notes": ["Local fields, which are strong in a molecule or a molecular ion, would lower the index most along its bonds, and can halve the birefringence, though they hardly changed a carbonate's.", "The onsets rest on HSE06's gap, which is too narrow in such crystals, and leave out excitons, which lower a real edge and so take back much of that error, or reverse it. In our two tests, that gap lay 0.3 and 0.4 eV above the measured edge of absorption.", "Coordinates of k are in the reciprocal axes of the conventional cell.", "The remaining notes are on the crystal's structure and ground state.", "In a crystal of molecules, the gap in r²SCAN+rVV10 was typically 35 to 45% narrower than by G₀W₀ in our tests."], "values": {"refractive_index_at_long_wavelengths": 1.77, "electronic_permittivity": 3.14, "refractive_index_at_589_nm": 1.82, "refractive_index_at_589_nm_by_polarisation": {"at 29° from a": 1.51, "at 7° from c": 1.85, "at 41° from b": 2.05}, "birefringence_at_long_wavelengths": 0.491, "birefringence_at_589_nm": 0.541, "abbe_number": 22, "onset_of_direct_absorption_at_1_per_μm_eV": 3.47, "onset_above_band_gap_eV": 0.08, "onset_of_direct_absorption_at_10_per_μm_eV": 4.41, "direct_absorption_at_589_nm_per_μm": 0, "efficiency_of_an_ideal_solar_cell_0.5_μm_thick_by_direct_absorption_percent": 1.2}, "structure": {"cell": {"a": 3.587, "b": 9.712, "c": 10.355, "alpha": 116.48, "beta": 97.77, "gamma": 95.42}, "sites": [["C", "2i", 0.0453, 0.2106, 0.4924], ["C", "2i", 0.0327, 0.1876, 0.2567], ["C", "2i", 0.272, 0.3565, 0.5566], ["C", "2i", 0.2542, 0.3336, 0.3153], ["C", "2i", 0.3221, 0.7597, 0.1827], ["C", "2i", 0.3808, 0.4215, 0.4678], ["C", "2i", 0.4573, 0.7516, 0.044], ["H", "2i", 0.0702, 0.8858, 0.8599], ["H", "2i", 0.0572, 0.8427, 0.4438], ["H", "2i", 0.1606, 0.5414, 0.932], ["H", "2i", 0.2458, 0.9799, 0.6974], ["H", "2i", 0.3262, 0.3754, 0.2397], ["H", "2i", 0.3549, 0.4162, 0.6752], ["O", "2i", 0.0976, 0.6438, 0.1658], ["O", "2i", 0.33, 0.6206, 0.9208], ["O", "2i", 0.3318, 0.1416, 0.9535], ["O", "2i", 0.4492, 0.8831, 0.2997], ["N", "2i", 0.0656, 0.8697, 0.6542]], "relaxed_in": "r²SCAN+rVV10", "starting_structure": "a measured one from the Crystallography Open Database"}, "ground_state": {"method": "r²SCAN+rVV10", "program": "dft", "energy_above_hull_meV_per_atom": 195, "magnetic_order": "none"}, "notes_on_the_results": {"notes": ["Every transition is moved up by 1.19 eV, which makes the least direct gap 3.39 eV, as in HSE06. That is also its band gap.", "The transition across r²SCAN+rVV10's least direct gap, at the zone-boundary point k = (0.5, 0, −0.5), is forbidden or nearly so: its Kane energy 2|p|²/m is under 0.01 eV. The first transition at that point whose mean Kane energy is 1 eV or more lies 1.69 eV higher.", "Some polarisation reaches 1 per μm at 3.43 eV, and each has done so by 3.76 eV. But they don't all reach it at once until 4.45 eV.", "Up to 10 eV, the mean ε₂, smoothed by 0.1 eV, has 6 peaks, of which the lowest in energy and the most prominent are 0.44 at 3.7 eV, 1.6 at 4.5 eV, 4.7 at 5.2 eV and 2.7 at 6.5 eV."]}, "run_times": {"this_property": ["HSE06 single point with band energies (36 atoms, 48 k-points, bands at 4 k-points): 22 s on 32 vCPUs (AMD EPYC).", "r²SCAN+rVV10 single point with independent-particle optics (36 atoms, 72 k-points, 144 bands, k·p interpolation between the k-points): 24 s on 16 vCPUs (AMD EPYC).", "r²SCAN+rVV10 single point with independent-particle optics (36 atoms, 72 k-points, 1 k-point for the optics, 46 empty bands): 24 s on 16 vCPUs (AMD EPYC).", "Together these used 25 vCPU-minutes."]}}